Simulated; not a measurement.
{"material": "amorphous SiO₂/largely crystalline HfO₂ with an oxide layer of 50% Al and 50% Y", "family": "dipole layers between amorphous silica and largely crystalline hafnia", "design": {"dopant": "Y", "codopant": "Al", "share": 50}, "added_cations_1e14_per_cm2": {"Al": 3.63, "Y": 3.63}, "method": "Learned potentials made this structure. NEP89 quenched the two films, and PET-MAD relaxed them, and then, with every mass set to 25 u, melted the middle of the stack at 5000 K, held it at 3200 K for 4.5 ps, cooled it to 1400 K in 9 ps and then to 100 K, and relaxed it. r²SCAN at 500 eV (PAW, Γ point, dipole correction) then relaxed it for up to 12 steps, towards 0.12 eV/Å. Atoms tagged 0 stayed where the potentials put them, and those tagged 2 moved as one body. The undoped stacks' and crystalline oxides' values were calculated beforehand in the DFT code, with the same PAW files. A threshold shift is the vacuum step of a blank, which is the same stack with a layer of HfO₂, less this stack's.", "check_against_measurements": "This method missed its check: for six elements, differences between mean shifts were 0.32 V off, where 0.25 was allowed and predicting no change gives 0.44. That supports a large change's direction, and not its size. The other quantities are unchecked. Measured with Al alone, in other stacks: +40 mV for each 10¹⁴/cm² (Suarez-Segovia et al., IEEE Electron Device Letters), and +0.12 V for 0.56 nm of its oxide (Zheng et al., IEEE Transactions on Electron Devices, 2022). Measured with Y alone, in other stacks: −0.14 V for 0.1 nm of its oxide, and −0.22 V for 0.7 nm (Zheng et al., IEEE Transactions on Electron Devices, 2022).", "limits": "There is no silicon channel, gate metal or fixed charge, and the layer was put at the interface by hand. The potentials have no explicit long-range electrostatics. PET-MAD's energies favour large dipoles more than r²SCAN's do, so it probably exaggerates differences between layers. The slab's free faces can set its gap. The melt's height is fixed by an assumed volume for each oxide, which the added thickness mostly repeats.", "note": "This is one small glass. Its step scatters from glass to glass by 0.6 to 1.2 V, depending on the layer, so only the mean of many is a prediction. A state's shares are as the DFT code divides it among the atoms, and another division would give other shares.", "zero_of_the_shifts": "The blank only adds HfO₂ to HfO₂, which should shift nothing, yet its vacuum step lies 0.26 ± 0.05 V from that of the stack with no layer, for an unknown cause. So the zero of these shifts is unsure by about that much, and those from the blank were mostly more negative than the measured ones. This layer's mean shift is negative from the blank and positive from the stack with no layer, so the calculation doesn't show which way it moves a threshold.", "threshold_shift_of_all_cells_V": {"mean": -0.181, "standard_error": 0.07, "cells": 128, "mean_from_the_stack_with_no_layer": 0.084}, "r2SCAN": {"vacuum_step_hafnia_less_silica_eV": -0.686, "slab_gap_eV": 4.105, "highest_filled_state_shares": {"Si": 0.0, "O": 0.96, "Hf": 0.04, "Y": 0.0, "Al": 0.0}, "lowest_empty_state_shares": {"Si": 0.0, "O": 0.41, "Hf": 0.57, "Y": 0.01, "Al": 0.0}, "threshold_shift_V": -0.915, "largest_force_left_eV_per_angstrom": 0.086, "dopants": {"Al": {"effective_coordination_number": 3.9, "oxygen_bond_angstrom": 1.766, "share_of_its_oxygens_on_Si": 0.36, "share_of_its_oxygens_on_Hf": 0.43}, "Y": {"effective_coordination_number": 5.62, "oxygen_bond_angstrom": 2.302, "share_of_its_oxygens_on_Si": 0.33, "share_of_its_oxygens_on_Hf": 0.62}}, "Si_O_Si_bridges": 44, "oxygens_on_one_Si": 8, "O_O_bonds": 0}, "structure_from_the_learned_potentials": {"cell_angstrom": [10.5, 10.5, 29.0], "elements": "Si Si Si Si O Si O O O O O O O O Si O Si O O O O Si Si O Si O Si Si O Si O Si O O Si O O Si Si O Si O O O Si O Si O O O O O O O O Si O O O Si O O O O O O Si O O O Si O O O O Hf Hf Hf O O Hf O Hf O Hf O O Hf O O Hf Hf O O Hf Hf O O Hf Hf O O O O Hf O O Hf O Hf O O Hf O O O O O O O Hf O O O O Hf Hf O O O O O Hf Hf O O O O O O O O Hf Hf Y Al O O O O O O Al Al Y O Y Y O O O O O Al", "tags": "10110101010010101001100110010000001010010001110011011111001011010101111012222222211112211112212111111122111221212121221211121121221112221212222211111111111111111111", "positions_angstrom": [[4.393, 1.261, 11.203], [0.029, 0.477, 6.346], [2.454, 5.021, 14.062], [1.478, 1.125, 10.068], [0.359, 4.674, 5.707], [9.474, 2.632, 11.167], [9.82, 3.483, 7.729], [9.283, 3.554, 12.491], [0.684, 6.24, 7.916], [7.146, 4.528, 13.619], [0.181, 1.954, 5.694], [3.672, 9.9, 7.998], [10.104, 7.602, 10.063], [10.15, 7.222, 5.718], [4.466, 3.877, 9.638], [7.643, 7.976, 5.796], [10.299, 6.196, 9.267], [6.54, 6.491, 7.594], [8.519, 3.264, 5.426], [4.919, 0.003, 10.288], [1.092, 7.907, 12.159], [5.299, 6.483, 8.606], [2.772, 0.63, 7.397], [5.622, 10.023, 14.752], [8.328, 10.177, 11.397], [7.267, 3.893, 7.648], [9.726, 9.904, 8.867], [3.559, 7.944, 14.314], [4.418, 3.445, 8.097], [9.18, 8.419, 6.222], [9.658, 9.838, 5.546], [4.358, 3.107, 6.527], [4.987, 6.878, 5.515], [2.139, 1.494, 8.625], [2.071, 5.118, 11.069], [1.559, 10.446, 6.554], [3.952, 4.542, 14.206], [0.732, 6.16, 6.286], [6.57, 6.749, 6.005], [5.159, 7.992, 9.255], [3.713, 6.039, 6.178], [9.44, 8.628, 7.841], [3.912, 6.239, 7.782], [5.025, 2.627, 10.516], [4.209, 9.307, 9.432], [3.48, 8.535, 12.815], [8.556, 4.02, 8.603], [9.779, 0.637, 7.79], [5.007, 1.388, 12.72], [9.269, 6.502, 12.311], [2.232, 6.563, 5.785], [0.45, 2.26, 10.65], [5.366, 5.256, 9.693], [9.423, 9.194, 12.06], [8.509, 3.201, 9.988], [10.046, 7.749, 11.704], [7.074, 5.351, 5.355], [8.817, 5.601, 8.926], [1.78, 4.713, 12.618], [9.993, 3.36, 6.117], [0.637, 5.265, 10.324], [2.74, 1.135, 11.127], [3.708, 4.437, 5.83], [0.551, 10.267, 9.815], [3.584, 1.677, 6.438], [2.968, 6.469, 11.134], [7.146, 3.866, 6.024], [2.97, 4.092, 10.22], [2.883, 8.88, 10.28], [8.4, 10.007, 9.792], [2.588, 7.98, 11.575], [5.812, 2.971, 5.793], [7.001, 6.628, 16.685], [0.693, 6.495, 23.592], [7.696, 6.494, 23.585], [4.196, 10.376, 22.114], [5.945, 2.54, 23.215], [7.695, 10.377, 22.116], [5.945, 4.011, 21.822], [9.448, 6.539, 21.629], [9.444, 2.54, 23.222], [0.611, 0.567, 15.428], [2.459, 0.827, 19.443], [9.915, 6.031, 17.342], [8.759, 7.207, 15.941], [5.947, 6.538, 21.629], [9.446, 4.011, 21.831], [2.376, 6.279, 16.767], [1.707, 7.578, 18.038], [2.476, 6.687, 14.512], [9.317, 0.241, 15.995], [7.696, 5.125, 22.112], [7.691, 3.688, 23.642], [0.792, 5.163, 20.063], [0.696, 5.127, 22.118], [6.83, 2.465, 16.967], [7.572, 5.492, 19.722], [5.952, 7.865, 18.759], [9.537, 5.758, 19.286], [2.458, 4.032, 19.516], [10.09, 8.787, 16.436], [5.983, 2.364, 15.087], [2.442, 1.291, 21.632], [2.444, 9.264, 21.831], [9.445, 1.952, 19.429], [7.416, 2.402, 19.049], [0.821, 10.206, 19.995], [0.693, 10.378, 22.118], [5.947, 1.288, 21.632], [5.781, 5.809, 18.686], [2.442, 6.542, 21.634], [3.837, 2.439, 19.338], [4.195, 5.126, 22.113], [4.229, 5.121, 19.823], [4.197, 6.492, 23.588], [4.299, 6.382, 17.091], [9.444, 9.262, 21.826], [4.196, 3.685, 23.64], [4.24, 10.456, 19.984], [5.946, 9.26, 21.825], [5.663, 1.38, 19.555], [7.451, 0.016, 19.997], [7.611, 9.375, 17.045], [0.695, 1.245, 23.593], [8.71, 2.342, 16.238], [7.623, 8.893, 18.926], [2.445, 2.539, 23.218], [2.019, 4.608, 17.725], [7.694, 8.936, 23.642], [0.692, 8.937, 23.643], [2.066, 10.406, 17.676], [9.277, 5.51, 14.915], [0.478, 9.073, 18.284], [2.444, 7.79, 23.219], [4.196, 8.934, 23.642], [0.696, 3.688, 23.645], [6.042, 4.249, 17.299], [7.696, 1.245, 23.592], [5.74, 0.935, 17.626], [4.194, 1.243, 23.587], [2.445, 4.012, 21.829], [9.445, 1.291, 21.635], [5.946, 7.788, 23.215], [9.444, 7.789, 23.215], [10.241, 4.059, 16.438], [2.24, 0.06, 15.878], [1.116, 2.389, 19.466], [9.38, 7.944, 19.101], [5.013, 7.323, 14.63], [7.829, 8.19, 14.53], [9.571, 3.755, 18.576], [9.634, 0.486, 18.092], [8.774, 5.139, 13.253], [7.106, 9.625, 13.883], [7.26, 2.342, 13.303], [6.96, 9.907, 12.157], [5.713, 5.224, 15.171], [5.576, 8.504, 16.457], [1.499, 4.658, 15.301], [8.148, 0.504, 14.364], [8.684, 1.276, 11.687], [3.317, 1.208, 15.272], [3.087, 8.917, 15.539], [4.808, 1.089, 14.52]]}, "structure_after_r2SCAN": {"cell_angstrom": [10.5, 10.5, 29.0], "elements": "Si Si Si Si O Si O O O O O O O O Si O Si O O O O Si Si O Si O Si Si O Si O Si O O Si O O Si Si O Si O O O Si O Si O O O O O O O O Si O O O Si O O O O O O Si O O O Si O O O O Hf Hf Hf O O Hf O Hf O Hf O O Hf O O Hf Hf O O Hf Hf O O Hf Hf O O O O Hf O O Hf O Hf O O Hf O O O O O O O Hf O O O O Hf Hf O O O O O Hf Hf O O O O O O O O Hf Hf Y Al O O O O O O Al Al Y O Y Y O O O O O Al", "tags": "10110101010010101001100110010000001010010001110011011111001011010101111012222222211112211112212111111122111221212121221211121121221112221212222211111111111111111111", "positions_angstrom": [[4.354, 1.233, 11.193], [0.029, 0.477, 6.346], [2.358, 4.821, 13.972], [1.455, 1.109, 10.057], [0.359, 4.674, 5.707], [9.409, 2.56, 11.145], [9.82, 3.483, 7.729], [9.228, 3.467, 12.467], [0.684, 6.24, 7.916], [7.016, 4.394, 13.49], [0.181, 1.954, 5.694], [3.672, 9.9, 7.998], [10.12, 7.566, 10.06], [10.15, 7.222, 5.718], [4.469, 3.859, 9.637], [7.643, 7.976, 5.796], [10.298, 6.173, 9.257], [6.54, 6.491, 7.594], [8.519, 3.264, 5.426], [4.879, -0.01, 10.269], [1.046, 7.856, 12.166], [5.299, 6.483, 8.606], [2.772, 0.63, 7.397], [5.523, 9.835, 14.678], [8.272, 10.098, 11.371], [7.267, 3.893, 7.648], [9.726, 9.904, 8.867], [3.476, 7.733, 14.253], [4.418, 3.445, 8.097], [9.18, 8.419, 6.222], [9.658, 9.838, 5.546], [4.358, 3.107, 6.527], [4.987, 6.878, 5.515], [2.139, 1.494, 8.625], [2.02, 5.029, 10.995], [1.559, 10.446, 6.554], [3.838, 4.31, 14.143], [0.732, 6.16, 6.286], [6.57, 6.749, 6.005], [5.153, 7.986, 9.255], [3.713, 6.039, 6.178], [9.44, 8.628, 7.841], [3.912, 6.239, 7.782], [5.005, 2.609, 10.534], [4.182, 9.284, 9.43], [3.458, 8.37, 12.771], [8.556, 4.02, 8.603], [9.779, 0.637, 7.79], [4.949, 1.286, 12.708], [9.214, 6.423, 12.268], [2.232, 6.563, 5.785], [0.39, 2.206, 10.63], [5.359, 5.247, 9.694], [9.382, 9.134, 12.037], [8.474, 3.168, 9.963], [10.004, 7.683, 11.699], [7.074, 5.351, 5.355], [8.817, 5.601, 8.926], [1.72, 4.56, 12.512], [9.993, 3.36, 6.117], [0.585, 5.167, 10.265], [2.703, 1.116, 11.12], [3.708, 4.437, 5.83], [0.553, 10.238, 9.8], [3.584, 1.677, 6.438], [2.87, 6.403, 11.054], [7.146, 3.866, 6.024], [2.948, 4.036, 10.154], [2.852, 8.836, 10.261], [8.387, 9.972, 9.765], [2.527, 7.906, 11.533], [5.812, 2.971, 5.793], [6.862, 6.398, 16.564], [0.529, 6.108, 23.461], [7.532, 6.108, 23.454], [4.032, 9.989, 21.984], [5.781, 2.153, 23.084], [7.531, 9.991, 21.985], [5.781, 3.624, 21.691], [9.283, 6.152, 21.498], [9.28, 2.153, 23.091], [0.505, 0.312, 15.295], [2.302, 0.496, 19.335], [9.756, 5.747, 17.244], [8.624, 6.979, 15.856], [5.782, 6.152, 21.498], [9.282, 3.624, 21.7], [2.266, 5.957, 16.662], [1.585, 7.256, 17.919], [2.387, 6.48, 14.416], [9.226, -0.017, 15.887], [7.532, 4.739, 21.981], [7.527, 3.301, 23.511], [0.634, 4.813, 19.935], [0.532, 4.741, 21.987], [6.754, 2.223, 16.934], [7.416, 5.192, 19.604], [5.79, 7.585, 18.658], [9.383, 5.432, 19.178], [2.298, 3.701, 19.388], [9.988, 8.526, 16.318], [5.884, 2.202, 15.052], [2.278, 0.904, 21.502], [2.28, 8.877, 21.7], [9.322, 1.643, 19.338], [7.272, 2.074, 19.0], [0.673, 9.852, 19.872], [0.529, 9.991, 21.987], [5.783, 0.901, 21.501], [5.606, 5.532, 18.62], [2.277, 6.155, 21.503], [3.676, 2.095, 19.217], [4.031, 4.74, 21.982], [4.065, 4.772, 19.71], [4.033, 6.106, 23.457], [4.176, 6.062, 17.01], [9.28, 8.875, 21.695], [4.032, 3.298, 23.51], [4.081, 10.11, 19.845], [5.782, 8.873, 21.694], [5.494, 1.04, 19.433], [7.3, -0.346, 19.868], [7.522, 9.062, 16.973], [0.53, 0.858, 23.462], [8.597, 2.104, 16.111], [7.498, 8.533, 18.835], [2.281, 2.153, 23.087], [1.86, 4.282, 17.594], [7.53, 8.55, 23.512], [0.528, 8.551, 23.512], [1.91, 10.112, 17.554], [9.143, 5.301, 14.826], [0.359, 8.741, 18.162], [2.28, 7.403, 23.088], [4.032, 8.548, 23.511], [0.531, 3.301, 23.514], [5.954, 3.996, 17.249], [7.531, 0.858, 23.461], [5.636, 0.664, 17.489], [4.03, 0.856, 23.456], [2.281, 3.626, 21.698], [9.28, 0.904, 21.504], [5.781, 7.402, 23.084], [9.28, 7.402, 23.084], [10.117, 3.803, 16.325], [2.134, -0.174, 15.774], [0.957, 2.063, 19.368], [9.27, 7.623, 18.987], [4.913, 7.096, 14.584], [7.744, 8.003, 14.429], [9.403, 3.445, 18.457], [9.511, 0.228, 17.968], [8.643, 5.038, 13.162], [6.993, 9.432, 13.797], [7.192, 2.208, 13.3], [6.889, 9.763, 12.07], [5.605, 4.977, 15.129], [5.459, 8.29, 16.387], [1.361, 4.454, 15.171], [8.042, 0.296, 14.279], [8.603, 1.206, 11.649], [3.215, 1.007, 15.23], [2.997, 8.713, 15.457], [4.718, 0.915, 14.494]]}, "run_times": ["melt and quench of 2 cells with the learned potential PET-MAD, 64 runs (164 atoms): 1,967 to 5,320 s each on 4 vCPUs (AMD EPYC, Intel Xeon).", "r²SCAN relaxation, 128 runs (164 atoms): 101 to 835 s each on 16 vCPUs (AMD EPYC, Intel Xeon).", "HSE06 single point, 4 runs (164 atoms): 487 to 615 s each on 16 vCPUs (AMD EPYC)."]}